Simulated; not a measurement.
{"material": "AlN with Si on 6.25% of the cation sites and compensating vacancies on 2.08% of the cation sites, as a (0001) film at +3% biaxial strain", "series": ["AlN with 3 X on cation sites and 1 cation vacancy, in a cell of 48 formula units, as a film at +3% strain: the element X changes", "AlN with 3 Si on cation sites and 1 cation vacancy, in a cell of 48 formula units, as a film: the strain changes"], "method": "Plane-wave PAW DFT in our DFT code, with static nuclei, in a neutral periodic cell of 48 formula units, Al44Si3N48. Structures were searched with the learned potential PET-MAD, which also proposed the steps, and relaxed on r²SCAN+rVV10's forces at the k-point (¼, ¼, ¼). Values in r²SCAN, PBEsol and LDA are each relaxed again in that functional, on its own lattice, and HSE06's are single points on the r²SCAN+rVV10 structures. Energies, gaps and charges are taken on four k-points that include Γ, after a search for lower electronic states, which also tries spin in the main method, and in the others if the gap is narrow. A gap is between the last filled and the first empty level there, a defect's included. The smooth cutoff is centred at 570 eV, or 510 eV in HSE06. The film is a bulk cell with no surfaces, whose plane is held at this strain from the same composition's stress-free wurtzite phase (positive is tensile). Its height is free. The cations are in one fixed quasi-random arrangement. Coordinations are Hoppe's effective ones, with their weighted bond lengths. PET-MAD tried each compensating vacancy or guest anion on each site in turn, separately in each stress-free phase. The layered structure is the wurtzite's own cell, relaxed with each column's mean buckling held at zero, so it needn't be a minimum. Two cells' levels are lined up by the mean electrostatic potential at their N atoms. There is no vibrational, surface or interface energy.", "known_errors": ["The checks against measurements give mean differences, for r²SCAN+rVV10 unless another method is named. Our marks were set beforehand. A value's is in brackets, and changes between compositions or stresses have to be within 50% of their size, with 80% going the right way.", "The lattice constant a, against AlScN and GaScN films: 0.8% off on 13 values (mark 1%); the changes are 31% off; 9 of 9 go the right way. This met our marks.", "The ratio c/a, against AlScN, AlBN, GaScN and ZnMgO films: 0.9% off on 20 values (mark 1.5%); the changes are 33% off; 12 of 12 go the right way. This met our marks.", "The HSE06 gap, against AlScN, AlBN, AlYN and ZnMgO films: 12% off on 13 values (mark 10%); the changes are 39% off; 7 of 8 go the right way. This missed our marks.", "The dopant's share past which rock salt is lower than wurtzite, against where it first appears in films: 33% off on 4 values (mark 25%). This missed our marks. It's 49% against 35 to 40% in AlScN, 37% against 58% in ZnMgO, and 19% against 30% in AlCrN.", "Other dopants weren't checked, nor the effects of vacancies or strain.", "VASP's r²SCAN+rVV10 differs by 1% on 7 energies (of 339 meV per formula unit on average).", "In undoped crystals, on 33 energies (of 350 meV per formula unit on average), the differences from the RPA are 3% for r²SCAN+rVV10, 5% for r²SCAN, 9% for PBEsol, 6% for LDA and 4% for HSE06.", "A doped cell's stress-free phases are searched twice, the second time harder. So a lower form may remain.", "Another quasi-random arrangement of the dopants changed 36 energies between phases by 5% on average, and 27 meV per formula unit at most."], "energy_over_the_wurtzite_phase_meV_per_formula_unit": {"layered hexagonal (held flat)": {"r²SCAN+rVV10": 206.4, "r²SCAN": 215.2, "PBEsol": 176.2, "LDA": 174.5, "HSE06": 205.9, "methods_agree_on_the_sign": "yes"}}, "lowest_of_these": {"r²SCAN+rVV10": "wurtzite", "r²SCAN": "wurtzite", "PBEsol": "wurtzite", "LDA": "wurtzite", "HSE06": "wurtzite"}, "changes": {"from": "AlN with Si on 6.25% of the cation sites and compensating vacancies on 2.08% of the cation sites, as a (0001) film at 0% biaxial strain", "the layered hexagonal (held flat) phase's energy over the wurtzite phase's, in meV per formula unit": {"r²SCAN+rVV10": -200.8, "r²SCAN": -197.3, "PBEsol": -194.1, "LDA": -202.4, "HSE06": -198.4, "methods_agree_on_the_sign": "yes"}, "the wurtzite phase's gap, in eV": {"r²SCAN+rVV10": -0.19, "r²SCAN": -0.18, "PBEsol": -0.15, "LDA": -0.15, "HSE06": -0.2, "methods_agree_on_the_sign": "yes"}, "the wurtzite phase's last filled and first empty levels, in eV": {"HSE06": [-0.1, -0.29]}}, "phases": {"wurtzite": {"search": "PET-MAD relaxed 17 starts, of which 17 kept this phase, and r²SCAN+rVV10 refined 1.", "r²SCAN+rVV10": {"a_A": 3.188, "c_A": 4.875, "c_over_a": 1.529, "mean_u": 0.3901, "least_and_most_buckling_of_a_column_A": [0.29, 0.65], "volume_per_cation_site_A3": 21.45, "by_element": {"Al": {"coordination": 4.0, "bond_A": 1.913, "bader_charge_e": 2.5}, "Si": {"coordination": 3.9, "bond_A": 1.786, "bader_charge_e": 3.13}, "N": {"coordination": 3.9, "bond_A": 1.902, "bader_charge_e": -2.48}}, "mean_stress_in_the_plane_GPa": 12.5}, "r²SCAN": {"a_A": 3.191, "c_A": 4.884}, "PBEsol": {"a_A": 3.197, "c_A": 4.877}, "LDA": {"a_A": 3.172, "c_A": 4.838}, "gap_eV": {"r²SCAN+rVV10": 3.08, "r²SCAN": 3.09, "PBEsol": 2.45, "LDA": 2.71, "HSE06": 3.83}, "lowest_sites_found": [{"what": "cation vacancy", "bonded_sites": ["N", "N", "N", "N"], "nearest_dopant_A": 3.1}]}, "layered hexagonal (held flat)": {"r²SCAN+rVV10": {"a_A": 3.188, "c_A": 4.255, "c_over_a": 1.335, "mean_u": 0.5, "least_and_most_buckling_of_a_column_A": [0.0, 0.0], "volume_per_cation_site_A3": 18.72, "by_element": {"Al": {"coordination": 4.2, "bond_A": 1.892, "bader_charge_e": 2.53}, "Si": {"coordination": 3.9, "bond_A": 1.769, "bader_charge_e": 3.18}, "N": {"coordination": 4.1, "bond_A": 1.882, "bader_charge_e": -2.52}}, "mean_stress_in_the_plane_GPa": -13.2}, "r²SCAN": {"a_A": 3.191, "c_A": 4.265}, "PBEsol": {"a_A": 3.197, "c_A": 4.261}, "LDA": {"a_A": 3.172, "c_A": 4.218}, "gap_eV": {"r²SCAN+rVV10": 3.84, "r²SCAN": 3.85, "PBEsol": 3.16, "LDA": 3.42, "HSE06": 4.57}, "last_filled_and_first_empty_levels'_shifts_from_the_wurtzite_phase_eV": {"HSE06": [0.1, 0.84]}}}, "r²SCAN+rVV10_structure_of_the_wurtzite_phase": {"cell_A": [[9.563, 0.0, 0.0], [0.0, 11.042, 0.0], [0.0, 0.0, 9.75]], "fractional_positions": {"Al": "0.0000 0.9998 0.9999; 0.1663 0.2499 0.0017; 0.9985 0.1676 0.2515; 0.1670 0.4177 0.2536; 0.0012 0.0017 0.5011; 0.1649 0.2512 0.4991; 0.9995 0.1664 0.7507; 0.1656 0.4155 0.7498; 0.9989 0.4991 0.9999; 0.1666 0.7497 0.9996; 0.9996 0.6649 0.2499; 0.1686 0.9176 0.2491; 0.9979 0.4984 0.5000; 0.1687 0.7474 0.4997; 0.9989 0.6658 0.7494; 0.1655 0.9147 0.7493; 0.3333 0.9997 0.9998; 0.4996 0.2479 0.9996; 0.3357 0.1668 0.2507; 0.5001 0.4189 0.2564; 0.5029 0.2532 0.4999; 0.3321 0.1700 0.7495; 0.3306 0.4994 0.9997; 0.5014 0.7495 0.9977; 0.3336 0.6640 0.2500; 0.5000 0.9169 0.2500; 0.3382 0.4957 0.4994; 0.4991 0.7488 0.4979; 0.3359 0.6658 0.7499; 0.5021 0.9152 0.7486; 0.6667 0.0001 0.0001; 0.8334 0.2513 0.0006; 0.6669 0.1682 0.2510; 0.8327 0.4198 0.2589; 0.6676 0.0017 0.4997; 0.8349 0.2531 0.4992; 0.6688 0.1680 0.7505; 0.8288 0.4167 0.7447; 0.6674 0.5025 0.9888; 0.8313 0.7493 0.9976; 0.8320 0.9158 0.2515; 0.8321 0.7501 0.4977; 0.6644 0.6623 0.7462; 0.8325 0.9150 0.7491", "Si": "0.3330 0.0003 0.5022; 0.5026 0.4180 0.7533; 0.6659 0.6685 0.2551", "N": "0.0002 0.9980 0.1957; 0.1682 0.2494 0.1976; 0.0024 0.1638 0.4455; 0.1679 0.4181 0.4486; 0.0007 0.9984 0.6956; 0.1665 0.2494 0.6943; 0.0006 0.1660 0.9460; 0.1659 0.4155 0.9441; 0.0013 0.5010 0.1937; 0.1674 0.7514 0.1955; 0.0012 0.6694 0.4440; 0.1781 0.9207 0.4483; 0.0005 0.5008 0.6965; 0.1682 0.7484 0.6945; 0.9996 0.6677 0.9450; 0.1678 0.9166 0.9432; 0.3346 0.9994 0.1932; 0.5011 0.2500 0.1924; 0.3331 0.1539 0.4495; 0.4787 0.4034 0.4382; 0.3340 0.0008 0.6854; 0.4999 0.2593 0.6995; 0.3326 0.1649 0.9429; 0.4948 0.4136 0.9388; 0.3327 0.5008 0.1918; 0.5070 0.7467 0.1945; 0.3336 0.6653 0.4448; 0.4873 0.9234 0.4476; 0.3435 0.4947 0.7000; 0.4997 0.7502 0.6922; 0.3338 0.6668 0.9444; 0.4989 0.9168 0.9432; 0.6658 0.9991 0.1964; 0.8319 0.2505 0.1944; 0.6664 0.1658 0.4463; 0.8520 0.4080 0.4431; 0.6655 0.0006 0.6943; 0.8339 0.2481 0.6957; 0.6665 0.1659 0.9444; 0.8347 0.4158 0.9447; 0.6652 0.5131 0.1933; 0.8247 0.7455 0.1942; 0.6649 0.6942 0.4269; 0.8364 0.9193 0.4457; 0.6551 0.4946 0.7246; 0.8314 0.7481 0.6930; 0.6659 0.6706 0.9418; 0.8332 0.9166 0.9449"}}, "run_times": ["one phase's search with PET-MAD, and its r²SCAN+rVV10 relaxations in our DFT code, 2 runs (95 atoms): 412 to 683 s each on 8 vCPUs (AMD EPYC).", "one phase's r²SCAN+rVV10 relaxations in our DFT code as a clamped film, with starts and steps from PET-MAD (95 atoms): 105 s on 8 vCPUs (AMD EPYC).", "one route's r²SCAN+rVV10 relaxations and elastic bands in our DFT code, with starts and steps from PET-MAD (95 atoms): 513 s on 8 vCPUs (AMD EPYC 9755).", "r²SCAN+rVV10 single points in our DFT code, with a search for lower electronic states and Bader charges (95 atoms): 239 s on 8 vCPUs (AMD EPYC 9755).", "the phases, bands and saddle relaxed again in r²SCAN, in our DFT code, with steps from PET-MAD (95 atoms): 303 s on 8 vCPUs (AMD EPYC 9755).", "r²SCAN single points in our DFT code, with a search for lower electronic states (95 atoms): 78 s on 8 vCPUs (AMD EPYC 9755).", "the phases, bands and saddle relaxed again in PBEsol, in our DFT code, with steps from PET-MAD (95 atoms): 288 s on 8 vCPUs (AMD EPYC 9755).", "PBEsol single points in our DFT code, with a search for lower electronic states (95 atoms): 45 s on 8 vCPUs (AMD EPYC 9755).", "the phases, bands and saddle relaxed again in LDA, in our DFT code, with steps from PET-MAD (95 atoms): 188 s on 8 vCPUs (AMD EPYC 9755).", "LDA single points in our DFT code, with a search for lower electronic states (95 atoms): 30 s on 8 vCPUs (AMD EPYC 9755).", "HSE06 single points in our DFT code, with a search for lower electronic states (95 atoms): 21 s on one H100."]}